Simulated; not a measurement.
{"formula": "Ag2In2GeS6", "space_group": "Cc", "property": "band gap", "method": {"name": "HSE06, without phonons or spin–orbit coupling, but for the values that name the coupling", "program": "dft", "known_error": "In our tests on 80 compounds of Cu or Ag, HSE06 missed the measured gap by 0.35 eV on average, and was usually too narrow."}, "caution": "The crystal's structure or ground state is in some doubt; see the notes after the results.", "values": {"band_gap_eV": 2.07, "gap_type": "direct", "valence_top_at": "Γ", "conduction_bottom_at": "Γ", "least_direct_gap_eV": 2.07, "band_gap_with_spin_orbit_eV": 2.06}, "measured": ["Measured: band gap 2.3 eV (monoclinic).", "Measured: optical gap 2.0 eV (single crystal, 200 K).", "Measured: optical gap 1.96 eV (single crystal, 300 K)."], "structure": {"cell": {"a": 12.338, "b": 7.255, "c": 12.313, "beta": 109.51}, "sites": [["Ag", "4a", 0, 0.0888, 0], ["Ag", "4a", 0.1991, 0.2845, 0.6499], ["In", "4a", 0.0192, 0.4062, 0.3017], ["In", "4a", 0.3398, 0.0652, 0.9984], ["Ge", "4a", 0.2724, 0.235, 0.2431], ["S", "4a", 0.0085, 0.2613, 0.4812], ["S", "4a", 0.1985, 0.0065, 0.8007], ["S", "4a", 0.2005, 0.2579, 0.0542], ["S", "4a", 0.2207, 0.4841, 0.3175], ["S", "4a", 0.3929, 0.2243, 0.6142], ["S", "4a", 0.4608, 0.2405, 0.2961]], "relaxed_in": "r²SCAN", "starting_structure": "a calculated one from the Materials Project"}, "ground_state": {"method": "r²SCAN", "program": "dft", "energy_above_hull_meV_per_atom": 0, "band_gap_eV": 1.38, "magnetic_order": "none"}, "notes_on_the_results": {"notes": ["The gap with spin–orbit coupling is HSE06's, less the 0.01 eV that the coupling takes from the gap in r²SCAN on this structure.", "The remaining notes are on the crystal's structure and ground state.", "Learned potentials relaxed some other structures of this formula and put them higher, and DFT didn't calculate them, so one may still be lower."]}, "run_times": {"this_property": ["HSE06 single point (22 atoms, 36 k-points): 38 s on 32 vCPUs (AMD EPYC).", "r²SCAN+SOC single point with band energies (22 atoms, 24 k-points, with a search for the band edges over many further k-points): 2.8 min on 16 vCPUs (AMD EPYC).", "Together these used 65 vCPU-minutes.", "Of these, the runs added for a study of the band edges with spin–orbit coupling (methods run: r²SCAN+SOC) used 44 vCPU-minutes.", "A calculation may also rest on runs that weren't added for it."]}}